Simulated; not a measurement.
{"kind": "a ferroelectric domain wall's energy and its barrier to moving", "material": "Zr₀.₇₅Hf₀.₂₅O₂ (ordered, with one Hf in each 12-atom cell)", "phase": "the polar orthorhombic phase (Pca2₁), with its long axis a, its polar and spacer layers of oxygen stacked along b, and its polar axis c. Its non-polar parent is taken as the cubic fluorite", "condition": "on its own relaxed lattice", "wall": "180° wall on (110), a twin that exchanges a and b, by the operation (b,−a,−c)", "domains": "B is A under the operation (b,−a,−c) about a cation's site of the cubic fluorite. The tetragonal pattern is the oxygen columns' alternating shift along a.", "route": "As the wall moves, each oxygen stays within its own tetrahedron of cations.", "method": "Plane-wave PAW DFT at 0 K, with no applied field and no zero-point energy, in our DFT code, whose builds are named with the runs below. The main method is r²SCAN+rVV10, on whose forces the structures were relaxed. The periodic cell has 180 sites and two walls, and is 55 Å long. Its first two vectors are the single domain's, and its third was free. The two domains were joined at a plane and relaxed, from 1 start. The learned potential PET-MAD then relaxed 15 shaken or shifted copies of one wall, and DFT tried 1 of the other forms that it found. The step is a climbing elastic band of 11 images, on which one wall moves by 3.64 Å to its next like place, everywhere at once. PET-MAD relaxed 4 starting paths, and DFT 1 of them, with steps that the potential proposed. For those starts and steps, a rough term for long-range electric fields was added to the potential. All that was done again in r²SCAN and PBEsol, each from its own relaxed crystal. The values in LDA and HSE06 are single points on the main method's structures, stretched to each one's own lattice, which tend to agree better than separate relaxations would. Our DFT code's energies are on a 4×3×1 k-mesh through Γ, where the relaxations had it shifted, at a cutoff of 540 eV (510 in HSE06). Its search for lower electronic states was on for each of those points, which were closed shells, without spin. A real wall moves far more easily, by small nuclei and with the help of heat.", "numerical_checks": "In a few early wurtzites and PbTiO₃, VASP's wall energies and barriers on the same structures lay within 3% of these. In 19 walls a search three times as wide changed no energy by over 0.1%, and lowered no barrier by over 3.4 mJ/m² (7%). In short cells of 17 wurtzites and PbTiO₃ the RPA's wall energies lay 3 to 14% over r²SCAN's, and its barriers within 9%. In AgI, CuI and CuBr its energies were 25 to 290% higher, and its barriers up to 41%. In nine fluorites its energies lay within 3%, but for the Pbca wall's, which were about 10 mJ/m² (35 to 71%) lower, and its barriers were up to 54% higher. In longer cells GaN's values moved by under 1%, and the energy and barrier of PbTiO₃'s 90° wall by 1.5 and 11%.", "series": ["Domain walls in Zr₀.₇₅Hf₀.₂₅O₂ (ordered, with one Hf in each 12-atom cell), on its own relaxed lattice, changing the wall", "The 180° wall on (110), a twin that exchanges a and b, by the operation (b,−a,−c), moving so that each oxygen stays within its own tetrahedron of cations, in crystals of the fluorite family on their own lattices, changing the crystal"], "lab_check": "No measured wall energy, barrier or binding energy was found for HfO₂ or ZrO₂, so these values are unchecked. Of the first twelve 180° walls calculated in Hf₀.₅Zr₀.₅O₂, the main method's lowest is the one that is locally Pbca, which is the one that has been imaged (PMC8814215). That is a weak test, since earlier calculations agree. A preprint's line scans find more La at two of HfO₂'s walls than in the domains (arXiv:2603.15041), and our mark, set beforehand, was that La paired with a vacancy binds by over 0.05 eV at more than half of the walls. It does so at four of the six that were calculated, one of them by only 0.07 eV, and the other two give no binding, since the vacancy hops. That too is weak, as it tests only a sign, and our rule for telling a hop was settled after those runs.", "doubts": ["In r²SCAN: The cell's two walls aren't alike, so the energy rests on their mean, while the step is one's.", "Some of these results are doubtful; see the notes after them."], "wall_energy_mJ_per_m2": {"r²SCAN+rVV10": 526.1, "r²SCAN": 497.6, "PBEsol": 488.3, "LDA": 525.5, "HSE06": 483.3}, "barrier_to_one_step_mJ_per_m2": {"r²SCAN+rVV10": 59.3, "r²SCAN": 62.8, "PBEsol": 60.9, "LDA": 42.6, "HSE06": 66.2}, "agreement": "The methods agree on the sign of the wall's energy, and span 8% of the largest value. The methods agree on the sign of the barrier, and span 36% of the largest value.", "frame": "The wall lies in the xy plane, with the domain A above it and B below, and a step moves it upwards, so that B grows. From the non-polar parent, A's cations are shifted against its anions towards +x, and B's towards −x, and at a 90° wall both towards +z as well. A row is a line of atoms along x.", "in_r²SCAN+rVV10": {"single_domain": {"lattice_Å": {"a": 5.261, "b": 5.05, "c": 5.073}, "change_of_polarisation_as_the_wall_passes_by_Berry_phases_µC_per_cm2": 107.8}, "expansion_across_the_wall_pm": 7, "offset_of_A's_cation_lattice_from_B's_along_x_and_y_pm": [-8, -2], "rows_across_the_wall": {"columns": "element, height above the wall (Å), shift along x (Å) from the middle of its four cations in the cubic parent", "rows": ["O -7.3 0.010", "O -7.3 0.572", "O -5.5 0.016", "O -5.5 0.528", "O -3.7 0.007", "O -3.7 0.509", "O -1.9 0.103", "O -1.9 0.472", "O -0.1 0.016", "O -0.1 -0.020", "O 1.8 -0.131", "O 1.8 -0.486", "O 3.6 -0.474", "O 3.6 -0.012", "O 5.4 -0.008", "O 5.4 -0.540", "O 7.2 -0.550", "O 7.2 -0.016"]}, "bonds_and_charges": {"about": "An ion's neighbours are the counter-ions within 1.27 times the mean of its three shortest bonds.", "in_a_domain": {"Zr": {"ions_by_number_of_neighbours": {"7": 3}, "shortest_mean_longest_bond_Å": [2.033, 2.16, 2.258], "least_and_most_Bader_charge": [2.69, 2.69]}, "O": {"least_and_most_Bader_charge": [-1.36, -1.34]}, "Hf": {"ions_by_number_of_neighbours": {"7": 1}, "shortest_mean_longest_bond_Å": [2.031, 2.144, 2.231], "least_and_most_Bader_charge": [2.73, 2.73]}}, "within_2.9_Å_of_the_wall": {"Zr": {"ions_by_number_of_neighbours": {"7": 4, "8": 1}, "shortest_mean_longest_bond_Å": [2.056, 2.177, 2.629], "least_and_most_Bader_charge": [2.69, 2.7]}, "O": {"least_and_most_Bader_charge": [-1.38, -1.31]}, "Hf": {"ions_by_number_of_neighbours": {"7": 1}, "shortest_mean_longest_bond_Å": [2.046, 2.168, 2.368], "least_and_most_Bader_charge": [2.73, 2.73]}}, "the_same_at_the_top_of_the_step": {"Hf": {"ions_by_number_of_neighbours": {"7": 1, "8": 1}, "shortest_mean_longest_bond_Å": [2.005, 2.2, 2.518], "least_and_most_Bader_charge": [2.72, 2.73]}, "Zr": {"ions_by_number_of_neighbours": {"7": 3, "8": 3}, "shortest_mean_longest_bond_Å": [2.046, 2.198, 2.57], "least_and_most_Bader_charge": [2.69, 2.72]}, "O": {"least_and_most_Bader_charge": [-1.38, -1.32]}}}, "step": {"wall's_area_in_the_cell_Å2": 37.0, "images'_energies_meV": [0, 13, 42, 74, 92, 132, 134, 137, 124, 85, 35, 6, 0], "share_of_the_step's_dipole_by_formal_charges": [0.0, 0.05, 0.1, 0.19, 0.36, 0.6, 0.62, 0.68, 0.79, 0.87, 0.93, 0.99, 1.0], "furthest_move": "O, by 1.24 Å"}}, "in_r²SCAN": {"lattice_Å": {"a": 5.276, "b": 5.061, "c": 5.087}, "change_of_polarisation_as_the_wall_passes_by_Berry_phases_µC_per_cm2": 103.6}, "in_PBEsol": {"lattice_Å": {"a": 5.249, "b": 5.042, "c": 5.063}, "change_of_polarisation_as_the_wall_passes_by_Berry_phases_µC_per_cm2": 108.9}, "band_edges": {"about": "On the k-mesh, with the potentials lined up in the middles of the domains.", "r²SCAN+rVV10": {"gap_of_a_single_domain_eV": 4.483, "gap_of_the_cell_with_walls_eV": 4.275, "shifts_of_its_valence_and_conduction_edges_eV": [0.05, -0.15]}, "HSE06": {"gap_of_a_single_domain_eV": 5.603, "gap_of_the_cell_with_walls_eV": 5.396, "shifts_of_its_valence_and_conduction_edges_eV": [0.06, -0.15]}}, "structure_in_r²SCAN+rVV10": {"about": "The atoms within 5.5 Å of the plane where the domains were joined, in Å.", "cell": [[5.073, 0.0, 0.0], [0.0, 7.292, 0.0], [-0.292, 3.79, 54.795]], "atoms": ["Zr 2.542 -0.207 -5.423", "Zr 2.559 3.541 -5.306", "O 1.791 1.589 -4.826", "Hf 0.023 1.891 -3.668", "Zr 0.015 -1.870 -3.829", "O 1.270 3.730 -3.589", "O 3.814 3.554 -3.436", "O 1.814 -0.774 -3.520", "O 4.313 0.111 -4.222", "Zr 2.472 3.292 -1.796", "Zr 2.566 -0.213 -1.673", "O 1.341 1.546 -2.076", "O 3.861 1.558 -1.760", "O 1.742 -2.078 -1.303", "O 4.304 -1.502 -2.016", "Hf 0.080 -2.040 -0.110", "Zr -0.140 1.607 0.096", "O 1.251 0.009 0.082", "O 3.832 -0.461 0.129", "O 1.169 3.209 -0.120", "O 3.750 3.687 -0.092", "Zr 2.524 -0.350 1.797", "Zr 2.433 3.434 1.685", "O 1.122 5.206 1.731", "O 3.629 5.193 2.092", "O 0.701 2.118 2.022", "O 3.238 1.575 1.260", "Hf -0.067 1.756 3.842", "Zr -0.085 5.512 3.668", "O 0.730 3.726 4.204", "O 3.243 2.869 3.508", "O 1.191 -0.097 3.446", "O 3.738 0.099 3.582", "Zr 2.487 3.421 5.423", "Zr 2.462 -0.123 5.314", "O 3.209 5.229 4.827"]}, "notes_on_the_results": {"doubts": ["In r²SCAN+rVV10: The cell's two walls aren't alike, so the energy rests on their mean, while the step is one's.", "In PBEsol: The cell's two walls aren't alike, so the energy rests on their mean, while the step is one's."]}, "run_times": ["r²SCAN+rVV10 relaxation of the unit cell in our DFT code, with starts or steps proposed by the learned potential PET-MAD, and its Berry phases (12 atoms): 59 s on 8 vCPUs (AMD EPYC).", "r²SCAN+rVV10 relaxations and elastic bands of a clean wall in our DFT code, with starts or steps proposed by the learned potential PET-MAD and a rough term for long-range fields (180 atoms): 10,660 s on 16 vCPUs (Intel Xeon).", "r²SCAN+rVV10 elastic band in our DFT code, repeated with more images, with starts or steps proposed by the learned potential PET-MAD (180 atoms): 3,134 s on 16 vCPUs (Intel Xeon).", "r²SCAN+rVV10 single points in our DFT code, with a search for lower electronic states (180 atoms): 1,121 s on 16 vCPUs (AMD EPYC).", "LDA relaxation of the unit cell in our DFT code, with starts or steps proposed by the learned potential PET-MAD, and its Berry phases (12 atoms): 176 s on 8 vCPUs (Intel Xeon).", "LDA single points in our DFT code, with a search for lower electronic states (180 atoms): 423 s on 16 vCPUs (AMD EPYC).", "HSE06 relaxation of the unit cell in our DFT code, with starts or steps proposed by the learned potential PET-MAD (12 atoms): 83 s on 8 vCPUs (Intel Xeon).", "HSE06 single points in our DFT code, with a search for lower electronic states (180 atoms): 170 s on one H100.", "r²SCAN relaxation of the unit cell in our DFT code, with starts or steps proposed by the learned potential PET-MAD, and its Berry phases (12 atoms): 52 s on 8 vCPUs (AMD EPYC).", "r²SCAN relaxations and elastic bands of a clean wall in our DFT code, with starts or steps proposed by the learned potential PET-MAD and a rough term for long-range fields (180 atoms): 6,105 s on 16 vCPUs (Intel Xeon).", "r²SCAN elastic band in our DFT code, repeated with more images, with starts or steps proposed by the learned potential PET-MAD (180 atoms): 3,124 s on 16 vCPUs (Intel Xeon).", "r²SCAN single points in our DFT code, with a search for lower electronic states (180 atoms): 1,746 s on 16 vCPUs (Intel Xeon).", "PBEsol relaxation of the unit cell in our DFT code, with starts or steps proposed by the learned potential PET-MAD, and its Berry phases (12 atoms): 159 s on 8 vCPUs (Intel Xeon).", "PBEsol relaxations and elastic bands of a clean wall in our DFT code, with starts or steps proposed by the learned potential PET-MAD and a rough term for long-range fields (180 atoms): 4,042 s on 16 vCPUs (AMD EPYC).", "PBEsol single points in our DFT code, with a search for lower electronic states (180 atoms): 592 s on 16 vCPUs (Intel Xeon)."]}